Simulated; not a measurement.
{"title": "Oxidant's insertion, on α-cristobalite SiO₂(101) with 4.9 single silanols per nm²: first InMe₃ binds at O–H and loses Me as CH₄; and in this step H₂O₂ puts one oxygen into the grafted atom's bond to Me", "sort": "oxidant's insertion", "process": "Steps of this sort occur in a co-reactant's half-cycle of atomic layer deposition. These molecules and this surface are one of many combinations that were calculated for comparison, and need not be a working process.", "equation": "O–InMe₂* + H₂O₂ → O–InMe(OMe)* + H₂O", "notation": "A star marks what is bound to the surface. The atoms before a grafted atom count the surface's hydrogens that its ligands have taken, and it may be bonded to more. Me is methyl.", "surface": "α-cristobalite SiO₂(101) with 4.9 single silanols per nm², carrying the product of O–H* + InMe₃ → O–InMe₂* + CH₄. Its In atom is bonded to one O and one OH of the face's own", "molecules": ["InMe₃, trimethylindium (TMIn)", "H₂O₂, hydrogen peroxide"], "series": [{"series": "on several surfaces: first InMe₃ binds at X–H and loses Me as CH₄; and in this step H₂O₂ puts one oxygen into the grafted atom's bond to Me", "what_changes": "the surface", "here": "α-cristobalite SiO₂(101) with 4.9 single silanols per nm²"}, {"series": "on α-cristobalite SiO₂(101) with 4.9 single silanols per nm²: first MMe₃ binds at O–H and loses Me as CH₄; and in this step H₂O₂ puts one oxygen into the grafted atom's bond to Me", "what_changes": "the central atom M", "here": "In"}, {"series": "on α-cristobalite SiO₂(101) with 4.9 single silanols per nm²: first InMe₃ binds at O–H and loses Me as CH₄; and in this step a molecule puts one oxygen into the grafted atom's bond to Me", "what_changes": "the molecule", "here": "H₂O₂"}], "method": {"slab": "The slab was cut from the bulk crystal, with two sheets of tetrahedra. Its lowest layers are held at the bulk's places, and their cut bonds are capped with H. Its top was annealed with the learned potential PET-MAD-S 1.6, and r²SCAN+rVV10 then chose among several forms. The cell has r²SCAN+rVV10's own lattice constants. For this record DFT relaxed all but the 40 held atoms of the slab's 120 (InSi₃₂C₂H₂₁O₆₄), in a periodic cell of 12.86 by 12.86 Å at 99° (1.63 nm²) that is 25 Å high. Any DFT that went into making the slab beforehand, as for its lattice constants, was done in our DFT code, another plane-wave PAW code.", "dft": "Plane-wave PAW DFT in VASP 6.6.1, with a cutoff of 500 eV, the Γ point alone, Gaussian smearing of 0.01 eV and a dipole correction. Each gas is one molecule in a box, at the same cutoff. The PAW datasets are VASP's C_GW_new, H_GW, In_d, O_GW_new and Si, whose projectors are applied in real space on slabs. Structures were converged on r²SCAN+rVV10's own forces, to 0.03 eV/Å unless a doubt says otherwise, by our optimiser, in which a learned potential only chooses the next point. Each energy is then a single point from a fresh start, with its total moment held at a whole number. Where a closed shell on a slab had orbitals that polarise easily, or a narrow gap, a start with opposed moments was tried too, and a triplet if that won, if the gap was narrow or, in r²SCAN+rVV10, if one atom had filled and empty levels close together. A molecule with a small gap was tried at other total moments. Other methods began from r²SCAN+rVV10's moments, and on a slab kept an open shell's total. The lowest state is given, and that search can miss a lower one. The values in HSE06-D3(BJ), rev-vdW-DF2 and RPBE are such single points on r²SCAN+rVV10's structures, and not those methods' own minima or saddles. RPBE has no dispersion term, so can put a state that dispersion binds, as it does a large adsorbed molecule, far too high. Short launches in RPBE start each run, seed its spins, and print the charges of r²SCAN+rVV10's orbitals, which they then hold still. Their energies and forces, of which VASP can warn, aren't used.", "search": "Paths were searched with the potential PET-MAD (PET-MAD-S 1.6, learned from r²SCAN without spin), with D3(BJ) added. From 2 choices of reacting atoms it relaxed 224 poses with the bonds half made, tried to climb from 32 of them to saddles, and drove the bonds from 20 other starts, and found 3 paths, repeats included. A second learned potential made 182 further searches for saddles and relaxed 200 poses of the adsorbed gas. The path that is given began as the second potential's proposal. 6 of the lowest paths were then tried in DFT. The record gives one that runs downhill from the gas if there is one, and otherwise the lowest, preferring those without side reactions. Each saddle has a negative curvature in DFT, and was followed down on both sides. A lower path, or another reaction altogether, may exist. Any barrier between the gas and the path's start wasn't searched for in DFT.", "clusters": "A value “on a cluster” is the slab's in HSE06-D3(BJ), plus the named method's less HSE06-D3(BJ)'s on C2H17InO5Si2, which is cut from each structure around the reacting atoms, with H on its 7 cut bonds. A gas is its own cluster. Those runs are PySCF's, all-electron and scalar-relativistic (X2C), with density fitting and no counterpoise correction. The functionals are in x2c-TZVPPall with added diffuse functions, and the VV10 and rVV10 terms are evaluated on densities that were converged without them. CCSD(T) is on restricted Hartree–Fock orbitals in x2c-TZVPPall, with a frozen core, and without the empty natural orbitals that MP2 and HSE06 hardly fill. MP2 adds those orbitals and the step to x2c-QZVPPall with diffuse functions, without extrapolating. Whatever the cluster leaves out, such as most of a molecule's binding by dispersion, stays the hybrid's. As a test of the cut, the change from r²SCAN+rVV10 to HSE06-D3(BJ) in the barrier differs by 0.00 eV between cluster and slab, or 0% of that value. In six other cases, ωB97M-V's values on a cluster lay a mean 0.07 eV (6%) from its values on the whole slab in our DFT code, mostly binding more, and 0.19 eV (25%) for one adsorption.", "zero_point_terms": "They are harmonic, from the vibrations of 18 atoms at and around the reacting bonds, with all the others held. Each is for r²SCAN+rVV10's own states, and needn't suit a method whose value is between others. DFT's are from central differences of 0.03 Å, which soften the turning of an X–H, so that a free H₂'s or HF's reads up to about 200i cm⁻¹. "}, "known_errors": ["This sort of step hasn't been checked against measurements. Where 17 of our saddles' energies from the gas were set against experiments, mostly for small molecules on silicon and metals, r²SCAN+rVV10 was off by 0.38 eV on average (70% of their mean size), and too low in 16. On the same structures the error was 0.30 eV (55%) in rev-vdW-DF2, 0.28 eV (51%) in RPBE. These checks, and any counts of repeated searches, are from calculations in our DFT code, another code. On our DFT code's structures for 81 cases, VASP's barriers and energies differed from that code's by a mean 0.016 eV in r²SCAN+rVV10 (1.4% of their mean size), by 0.009 eV or less in HSE06-D3(BJ) and RPBE (under 1%), and by 0.031 eV in rev-vdW-DF2 (3%). In the 38 quickest of 64 cases that were repeated whole, r²SCAN+rVV10's values differed by a median 0.013 eV (1%). But three of those searches ended with another path or site, and had values up to fourfold, or 1.5 eV, apart.", "In 97 random steps of this kind, searched with one potential, a second search with twice the tries found a path more than 0.1 eV lower, or one with no barrier, in 16, where barriers averaged 0.9 eV. Three slower ones hadn't ended, and neither search can find a mechanism that wasn't among its routes.", "In our DFT code, a finer k-mesh moved barriers and reaction energies by under 0.01 eV on average (under 1%), and by 0.17 eV at most.", "Energies are electronic ones, extrapolated to no smearing, with no zero-point, thermal or entropy terms and no spin–orbit coupling. They hold for this slab and coverage, and the slab's size wasn't varied for this case."], "doubts": ["Some of these results are doubtful; see the notes after them."], "reacting_bonds": {"site_and_mechanism": "with the oxygen entering the bond", "bonds_to_form": ["In112–O121", "C117–O121", "H123–O122"], "bonds_to_break": ["In112–C117", "O121–O122", "O121–H123"]}, "outcome": "Two saddles were found on the path. The path's largest rise is from intermediate 1 to the products apart.", "values": [{"quantity": "barrier", "definition": "The energy of saddle 1 less that of the adsorbed complex. The path itself starts 0.18 eV above the latter, and no barrier between those two was calculated. The barrier leaves out saddle 2, since the gas's O–O bond has already parted in intermediate 1, which lies 4.4 eV below the reactants in r²SCAN+rVV10.", "eV": {"r²SCAN+rVV10": 1.01, "CCSD(T) on a cluster": 1.37, "HSE06-D3(BJ)": 1.44, "rev-vdW-DF2": 0.88, "RPBE": 0.93, "ωB97M-V on a cluster": 1.58}, "agreement": "The slab's 3 methods with dispersion span 0.56 eV, or 55% of r²SCAN+rVV10's value.", "zero_point_term_to_add_eV": {"r²SCAN+rVV10": -0.1}}, {"quantity": "saddle's energy from the gas", "definition": "The energy of saddle 1 less that of the reactants apart. It's negative where the saddle lies below the gas's level.", "eV": {"r²SCAN+rVV10": 0.07, "CCSD(T) on a cluster": 0.53, "HSE06-D3(BJ)": 0.62, "rev-vdW-DF2": 0.09, "RPBE": 0.6, "ωB97M-V on a cluster": 0.72}, "agreement": "The slab's 3 methods with dispersion agree on the sign, and span 0.55 eV. RPBE, without dispersion, has the same sign as r²SCAN+rVV10.", "zero_point_term_to_add_eV": {"r²SCAN+rVV10": -0.02}}, {"quantity": "reverse barrier, out of an earlier well, with further reactions", "definition": "The energy of saddle 1 less that of intermediate 1. It's the largest such rise on the way back from the path's end. Intermediate 1 comes before the step's own change is complete, and from the path's end back to it the largest rise is only 0.19 eV in r²SCAN+rVV10. It isn't that of the equation as written, since other bonds have changed too (in intermediate 1, H109–O122 formed).", "eV": {"r²SCAN+rVV10": 4.47, "CCSD(T) on a cluster": 4.93, "HSE06-D3(BJ)": 4.91, "rev-vdW-DF2": 4.2, "RPBE": 4.16, "ωB97M-V on a cluster": 5.07}, "agreement": "The slab's 3 methods with dispersion span 0.71 eV, or 16% of r²SCAN+rVV10's value.", "zero_point_term_to_add_eV": {"r²SCAN+rVV10": -0.17}}, {"quantity": "largest rise, with further reactions", "definition": "Each method's own largest rise from one state to a later one, between the reactants and the products, among the states that it calculated. In r²SCAN+rVV10 it's from intermediate 1 to the products apart. It isn't that of the equation as written, since other bonds have changed too (in intermediate 1, H109–O122 formed).", "eV": {"r²SCAN+rVV10": 1.62, "CCSD(T) on a cluster": 1.55, "HSE06-D3(BJ)": 1.55, "rev-vdW-DF2": 1.48, "RPBE": 0.97, "ωB97M-V on a cluster": 1.58}, "agreement": "The slab's 3 methods with dispersion span 0.14 eV, or 9% of r²SCAN+rVV10's value.", "zero_point_term_to_add_eV": {"r²SCAN+rVV10": -0.16}}, {"quantity": "adsorption energy", "definition": "The energy of the adsorbed complex less that of the reactants apart. It's negative where the gas binds, before it reacts. Only places near the reacting sites were searched.", "eV": {"r²SCAN+rVV10": -0.94, "CCSD(T) on a cluster": -0.84, "HSE06-D3(BJ)": -0.82, "rev-vdW-DF2": -0.8, "RPBE": -0.33, "ωB97M-V on a cluster": -0.86}, "agreement": "The slab's 3 methods with dispersion agree on the sign, and span 0.14 eV, or 15% of r²SCAN+rVV10's value. RPBE, without dispersion, has the same sign as r²SCAN+rVV10.", "zero_point_term_to_add_eV": {"r²SCAN+rVV10": 0.08}}, {"quantity": "reaction energy", "definition": "The energy of the products apart less that of the reactants apart. It's negative where the step releases energy. The surface after was relaxed from this path's end, and may not be in its lowest form.", "eV": {"r²SCAN+rVV10": -2.79, "CCSD(T) on a cluster": -2.85, "HSE06-D3(BJ)": -2.75, "rev-vdW-DF2": -2.64, "RPBE": -2.59, "ωB97M-V on a cluster": -2.77}, "agreement": "The slab's 3 methods with dispersion agree on the sign, and span 0.15 eV, or 5% of r²SCAN+rVV10's value. RPBE, without dispersion, has the same sign as r²SCAN+rVV10.", "zero_point_term_to_add_eV": {"r²SCAN+rVV10": -0.01}}, {"quantity": "reaction energy to the lowest product found", "definition": "The same equation's energy, to the lowest product of a separate search over sites and conformers, which a learned potential proposed and DFT relaxed. No path to that product was calculated. This case's series take this value. Its route or site, before it relaxed: with the oxygen entering the bond. In it In112 is bonded to O98, O121, C117 and O104; C113 is bonded to H115, H114, H116 and O121; O121 is bonded to C113 and In112.", "eV": {"r²SCAN+rVV10": -3.35, "HSE06-D3(BJ)": -3.33, "rev-vdW-DF2": -3.19, "RPBE": -3.05}, "agreement": "The slab's 3 methods with dispersion agree on the sign, and span 0.16 eV, or 5% of r²SCAN+rVV10's value. RPBE, without dispersion, has the same sign as r²SCAN+rVV10."}, {"quantity": "reaction energy before anything leaves", "definition": "The energy of the path's end less that of the reactants apart.", "eV": {"r²SCAN+rVV10": -3.4, "CCSD(T) on a cluster": -3.37, "HSE06-D3(BJ)": -3.26, "rev-vdW-DF2": -3.14, "RPBE": -2.82, "ωB97M-V on a cluster": -3.33}, "agreement": "The slab's 3 methods with dispersion agree on the sign, and span 0.26 eV, or 8% of r²SCAN+rVV10's value. RPBE, without dispersion, has the same sign as r²SCAN+rVV10.", "zero_point_term_to_add_eV": {"r²SCAN+rVV10": 0.09}}, {"quantity": "desorption energy of what leaves", "definition": "The energy of the products apart less that of the path's end. It includes the surface's relaxation afterwards, and no barrier to it was searched for.", "eV": {"r²SCAN+rVV10": 0.61, "CCSD(T) on a cluster": 0.52, "HSE06-D3(BJ)": 0.52, "rev-vdW-DF2": 0.5, "RPBE": 0.23, "ωB97M-V on a cluster": 0.56}, "agreement": "The slab's 3 methods with dispersion agree on the sign, and span 0.11 eV, or 18% of r²SCAN+rVV10's value. RPBE, without dispersion, has the same sign as r²SCAN+rVV10.", "zero_point_term_to_add_eV": {"r²SCAN+rVV10": -0.09}}], "rate_constants": {"about": "log₁₀ of rates in s⁻¹ over one saddle at one site, by harmonic transition-state theory. Each takes its method's energies, and r²SCAN+rVV10's quantum vibrations of the atoms that the zero-point terms cover, with those under 50 cm⁻¹ raised to that. The spread is that of the methods with dispersion. It isn't the whole error, since tunnelling, other paths, anharmonic motion and the other atoms' entropy are left out. None is given where a barrier is too low for the theory, or from a molecule that the method binds by under 3kT. They haven't been checked against measurements, and aren't rates of growth or etching.", "tables": [{"of": "From the gas over saddle 1. It's for a free site and an ideal gas at 1 Torr, and holds while adsorbed molecules mostly desorb again. None is given where they would mostly fill the site.", "rates": [{"celsius": 100, "log10_per_second": {"r²SCAN+rVV10": null, "CCSD(T) on a cluster": -5.8, "HSE06-D3(BJ)": -7.0, "rev-vdW-DF2": 0.2, "RPBE": -6.7, "ωB97M-V on a cluster": -8.4}}, {"celsius": 200, "log10_per_second": {"r²SCAN+rVV10": 0.7, "CCSD(T) on a cluster": -4.2, "HSE06-D3(BJ)": -5.2, "rev-vdW-DF2": 0.5, "RPBE": -4.9, "ωB97M-V on a cluster": -6.3}, "spread_in_decades": 7.0}, {"celsius": 300, "log10_per_second": {"r²SCAN+rVV10": 0.9, "CCSD(T) on a cluster": -3.2, "HSE06-D3(BJ)": -4.0, "rev-vdW-DF2": 0.7, "RPBE": -3.8, "ωB97M-V on a cluster": -4.9}, "spread_in_decades": 5.8}, {"celsius": 400, "log10_per_second": {"r²SCAN+rVV10": 1.1, "CCSD(T) on a cluster": -2.4, "HSE06-D3(BJ)": -3.1, "rev-vdW-DF2": 0.9, "RPBE": -2.9, "ωB97M-V on a cluster": -3.9}, "spread_in_decades": 5.0}]}, {"of": "From the adsorbed complex over saddle 1. The molecule can desorb instead, so this doesn't rank gases by how readily they react. Another stretch of the step rises by more than this barrier, so the whole step can be slower.", "rates": [{"celsius": 100, "log10_per_second": {"r²SCAN+rVV10": 0.5, "CCSD(T) on a cluster": -4.4, "HSE06-D3(BJ)": -5.3, "rev-vdW-DF2": 2.2, "RPBE": 1.6, "ωB97M-V on a cluster": -7.2}, "spread_in_decades": 9.4}, {"celsius": 200, "log10_per_second": {"r²SCAN+rVV10": 3.2, "CCSD(T) on a cluster": -0.6, "HSE06-D3(BJ)": -1.3, "rev-vdW-DF2": 4.6, "RPBE": 4.1, "ωB97M-V on a cluster": -2.9}, "spread_in_decades": 7.5}, {"celsius": 300, "log10_per_second": {"r²SCAN+rVV10": 5.0, "CCSD(T) on a cluster": 1.8, "HSE06-D3(BJ)": 1.2, "rev-vdW-DF2": 6.1, "RPBE": 5.7, "ωB97M-V on a cluster": 0.0}, "spread_in_decades": 6.1}, {"celsius": 400, "log10_per_second": {"r²SCAN+rVV10": 6.3, "CCSD(T) on a cluster": 3.6, "HSE06-D3(BJ)": 3.1, "rev-vdW-DF2": 7.2, "RPBE": 6.9, "ωB97M-V on a cluster": 2.0}, "spread_in_decades": 5.2}]}]}, "notes": ["Where two minima follow each other on the path, the saddle between them wasn't located. They can differ in conformation or in bonding.", "HSE06-D3(BJ)'s exact exchange is on VASP's coarser grid (PRECFOCK = Fast). "], "states": {"about": "All of these are r²SCAN+rVV10's, unless a key names another method. An atom's number is its place in the cell, and a bonded neighbour is any atom within about 1.3 times the sum of the covalent radii, which at a saddle can be a mere contact. Energies count from the surface before the step, with any arriving gas far away. An imaginary wavenumber is from DFT's curvature along a direction that the optimiser's model gave, so its size is roughly a lower limit. Stiff vibrations are the harmonic ones above 1300 cm⁻¹, of the atoms around the reacting bonds alone. A slab's gap and edges are those of the whole thin slab at its k-points, surface states and underside included, so they aren't the material's own. Where a molecule has no bound empty level, its LUMO is a state of its box. The dipole is the whole cell's, and is positive where its positive end is on top. Bader's charges are from VASP's smooth valence density, in basins that critic2 found, and in tests lay up to 0.23 e from those of our DFT code (about 6% of Si's, and 10% of H's). ", "in_order": [{"state": "the surface before the step", "is": "a minimum", "lengths_Å": {"In112–C117": 2.14}, "bonded_neighbours_Å": {"In112": "O98 2.12, O104 2.44, C113 2.14, C117 2.14", "C117": "H119 1.09, H120 1.09, H118 1.09, In112 2.14"}, "bader_charges_e": {"In112": 1.4, "C117": -0.37}, "gap_eV": {"r²SCAN+rVV10": 5.19, "HSE06-D3(BJ)": 5.89}, "band_edges_from_the_vacuum_eV": {"r²SCAN+rVV10": {"highest_filled": -6.59, "lowest_empty": -1.4}, "HSE06-D3(BJ)": {"highest_filled": -7.14, "lowest_empty": -1.25}}, "dipole_e_Å": 0.17}, {"state": "the arriving gas", "is": "a molecule of H₂O₂", "lengths_Å": {"H123–O122": 1.88, "O121–O122": 1.45, "O121–H123": 0.97}, "stiff_vibrations_per_cm": [1327, 1430, 3727, 3729], "bonded_neighbours_Å": {"O121": "H123 0.97, O122 1.45", "O122": "H124 0.97, O121 1.45", "H123": "O121 0.97"}, "bader_charges_e": {"O121": -0.61, "O122": -0.62, "H123": 0.61}, "homo_lumo_gap_eV": {"r²SCAN+rVV10": 5.93, "HSE06-D3(BJ)": 7.35}}, {"state": "the adsorbed complex", "is": "a minimum off the path, the lowest that was found with the gas whole, which may lie at another site", "energy_eV": -0.94, "lengths_Å": {"H123–O122": 1.89, "O121–O122": 1.45, "O121–H123": 0.98, "O121–In112": 2.55, "H124–O98": 1.66}, "bonded_neighbours_Å": {"O98": "Si74 1.59, In112 2.14", "In112": "O98 2.14, O121 2.55, O104 2.58, C117 2.14, C113 2.16", "O121": "H123 0.98, O122 1.45, In112 2.55", "O122": "H124 1.00, O121 1.45", "H123": "O121 0.98", "H124": "O122 1.00"}, "bader_charges_e": {"O98": -1.52, "In112": 1.47, "O121": -0.7, "O122": -0.67, "H123": 0.68, "H124": 0.68, "sum over the atoms from the gas": -0.02}, "gap_eV": {"r²SCAN+rVV10": 5.1, "HSE06-D3(BJ)": 5.85}, "dipole_e_Å": 0.06}, {"state": "the path's start", "is": "a minimum", "energy_eV": -0.77, "lengths_Å": {"In112–O121": 3.55, "C117–O121": 4.4, "H123–O122": 1.9, "In112–C117": 2.14, "O121–O122": 1.46, "O121–H123": 1.01}}, {"state": "saddle 1", "is": "a saddle", "energy_eV": 0.07, "lengths_Å": {"In112–O121": 2.29, "C117–O121": 2.46, "H123–O122": 2.03, "In112–C117": 2.29, "O121–O122": 1.71, "O121–H123": 0.98}, "angles_deg": {"C117–In112–O121": 65, "O122–O121–In112": 125, "H123–O121–In112": 91, "In112–C117–O121": 57, "O122–O121–C117": 177, "H123–O121–C117": 85, "O121–O122–H123": 29, "O121–H123–O122": 57}, "imaginary_wavenumber_per_cm": 276, "bonded_neighbours_Å": {"In112": "O98 2.08, O121 2.29, C113 2.14, C117 2.29", "C117": "H118 1.09, H120 1.09, H119 1.10, In112 2.29", "O121": "H123 0.98, In112 2.29", "O122": "H124 0.97", "H123": "O121 0.98"}, "bader_charges_e": {"In112": 1.57, "C117": -0.36, "O121": -0.76, "O122": -0.86, "H123": 0.69}, "gap_eV": {"r²SCAN+rVV10": 1.94, "HSE06-D3(BJ)": 2.69}, "dipole_e_Å": 0.39}, {"state": "intermediate 1", "is": "a minimum", "energy_eV": -4.41, "lengths_Å": {"In112–O121": 2.3, "C117–O121": 1.45, "H123–O122": 1.75, "In112–C117": 3.28, "O121–O122": 2.67, "O121–H123": 0.98}, "bonded_neighbours_Å": {"In112": "O98 2.01, O105 2.12, O121 2.30, C113 2.12", "C117": "H119 1.09, H120 1.09, H118 1.09, O121 1.45", "O121": "H123 0.98, C117 1.45, In112 2.30", "O122": "H124 0.96, H109 1.01", "H123": "O121 0.98"}, "bader_charges_e": {"In112": 1.68, "C117": 0.45, "O121": -1.22, "O122": -1.31, "H123": 0.67}, "gap_eV": {"r²SCAN+rVV10": 5.7, "HSE06-D3(BJ)": 6.54}, "dipole_e_Å": 0.45, "other_bonds_since_the_reactants": "O105–In112 and H109–O122 formed, and O104–In112 and O105–H109 parted"}, {"state": "intermediate 2", "is": "a minimum", "energy_eV": -3.34, "lengths_Å": {"In112–O121": 2.29, "C117–O121": 1.44, "H123–O122": 1.74, "In112–C117": 3.26, "O121–O122": 2.51, "O121–H123": 0.99}, "other_bonds_since_the_reactants": "In112–O122 formed"}, {"state": "saddle 2", "is": "a saddle", "energy_eV": -3.21, "lengths_Å": {"In112–O121": 2.18, "C117–O121": 1.42, "H123–O122": 1.26, "In112–C117": 3.18, "O121–O122": 2.34, "O121–H123": 1.18}, "angles_deg": {"C117–In112–O121": 22, "O122–O121–In112": 58, "H123–O121–In112": 75, "In112–C117–O121": 35, "O122–O121–C117": 120, "H123–O121–C117": 112, "O121–O122–H123": 16, "O121–H123–O122": 148}, "imaginary_wavenumber_per_cm": 631, "bonded_neighbours_Å": {"In112": "O98 2.05, O121 2.18, O122 2.21, O104 2.53, C113 2.13, H123 2.20", "C117": "H118 1.09, H119 1.09, H120 1.10, O121 1.42", "O121": "H123 1.18, C117 1.42, In112 2.18", "O122": "H124 0.96, H123 1.26, In112 2.21", "H123": "O121 1.18, O122 1.26, In112 2.20"}, "bader_charges_e": {"In112": 1.68, "C117": 0.52, "O121": -1.2, "O122": -1.29, "H123": 0.63}, "gap_eV": {"r²SCAN+rVV10": 5.16, "HSE06-D3(BJ)": 6.17}, "dipole_e_Å": 0.46}, {"state": "the path's end", "is": "a minimum", "energy_eV": -3.4, "lengths_Å": {"In112–O121": 2.05, "C117–O121": 1.41, "H123–O122": 0.99, "In112–C117": 3.02, "O121–O122": 2.6, "O121–H123": 1.8}, "bonded_neighbours_Å": {"In112": "O121 2.05, O98 2.06, O122 2.45, O104 2.46, C113 2.13", "C117": "H118 1.10, H119 1.10, H120 1.10, O121 1.41", "O121": "C117 1.41, In112 2.05", "O122": "H124 0.96, H123 0.99, In112 2.45", "H123": "O122 0.99"}, "bader_charges_e": {"In112": 1.66, "C117": 0.55, "O121": -1.2, "O122": -1.31, "H123": 0.67}, "gap_eV": {"r²SCAN+rVV10": 4.69, "HSE06-D3(BJ)": 5.63}, "dipole_e_Å": 0.58, "other_bonds_since_the_reactants": "In112–O122 formed"}, {"state": "the surface after the step", "is": "a minimum", "lengths_Å": {"In112–O121": 1.99, "C117–O121": 1.41, "In112–C117": 2.98}, "bonded_neighbours_Å": {"In112": "O121 1.99, O98 2.07, O104 2.38, C113 2.13", "C117": "H118 1.10, H120 1.10, H119 1.10, O121 1.41", "O121": "C117 1.41, In112 1.99"}, "bader_charges_e": {"In112": 1.61, "C117": 0.59, "O121": -1.17}, "gap_eV": {"r²SCAN+rVV10": 4.43, "HSE06-D3(BJ)": 5.43}, "band_edges_from_the_vacuum_eV": {"r²SCAN+rVV10": {"highest_filled": -5.86, "lowest_empty": -1.44}, "HSE06-D3(BJ)": {"highest_filled": -6.71, "lowest_empty": -1.27}}, "dipole_e_Å": 0.31}, {"state": "the leaving gas", "is": "a molecule of H₂O", "lengths_Å": {"H123–O122": 0.96}, "stiff_vibrations_per_cm": [1637, 3782, 3886], "bonded_neighbours_Å": {"O122": "H123 0.96, H124 0.96", "H123": "O122 0.96"}, "bader_charges_e": {"O122": -1.25, "H123": 0.62}, "homo_lumo_gap_eV": {"r²SCAN+rVV10": 7.2, "HSE06-D3(BJ)": 7.96}}]}, "structures": {"about": "Positions in Å of the reacting groups and the atoms that hold them, with the vacuum along +z. The slab is periodic in its plane, so two bonded atoms may be printed a cell apart. The minima and saddles are r²SCAN+rVV10's.", "the path's start": "O98 1.30 11.34 13.86; O104 4.75 11.31 14.08; In112 2.75 11.15 15.43; C113 3.05 13.07 16.30; C117 2.69 9.04 15.82; H118 1.79 8.65 15.36; H119 3.56 8.54 15.39; H120 2.66 8.85 16.90; O121 -0.75 11.76 15.40; O122 -0.65 13.21 15.48; H123 0.00 11.58 14.74; H124 -0.50 13.34 16.42", "saddle 1": "O98 1.39 11.44 13.81; O104 4.73 11.40 14.13; In112 2.53 12.53 15.17; C113 3.95 14.09 15.51; C117 2.16 10.98 16.82; H118 1.30 10.32 16.74; H119 3.07 10.43 16.56; H120 2.23 11.43 17.81; O121 0.47 12.63 16.15; O122 -0.77 13.73 15.73; H123 0.14 11.93 15.55; H124 -0.91 14.05 16.63", "saddle 2": "O98 1.34 11.53 13.78; O104 4.70 11.38 14.10; In112 2.55 11.60 15.43; C113 3.37 13.35 16.33; C117 4.12 9.08 16.57; H118 4.23 8.00 16.52; H119 5.07 9.53 16.25; H120 3.95 9.38 17.62; O121 3.05 9.50 15.74; O122 1.12 10.45 16.67; H123 2.06 9.67 16.36; H124 1.10 10.64 17.61", "the path's end": "O98 1.35 11.55 13.76; O104 4.71 11.38 14.11; In112 2.61 11.51 15.38; C113 3.17 13.27 16.44; C117 3.88 9.02 16.53; H118 3.95 7.93 16.43; H119 4.87 9.43 16.30; H120 3.66 9.25 17.59; O121 2.88 9.50 15.66; O122 0.69 10.56 16.58; H123 1.26 9.77 16.41; H124 0.62 10.64 17.53"}, "notes_on_the_results": {"doubts": ["Intermediate 2 lies 1.06 eV above intermediate 1. No path up to it was converged, so a higher saddle may lie there.", "By intermediate 1, H109–O122 formed, and O105–H109 parted too. The equation doesn't show that, and the energies include it.", "This path's product lies 0.6 eV above the lowest that was found in r²SCAN+rVV10, so the rise to it is this path's alone, and the step's may be far lower."]}, "run_times": ["search for the lowest product with the learned potential PET-MAD and D3(BJ), 2 runs (124 to 125 atoms): 471 to 475 s each on 16 vCPUs (Intel Xeon).", "first guesses at the step's saddles with the learned potential PET-MAD and D3(BJ), 2 runs (124 to 125 atoms): 345 to 348 s each on 16 vCPUs (AMD EPYC, Intel Xeon).", "relaxations with a learned potential, and not DFT, 3 runs (120 to 124 atoms): 27 to 46 s each on one shared H100.", "checks of the proposed structures with the learned potential PET-MAD and D3(BJ), 3 runs (124 to 125 atoms): 39 to 445 s each on 8 vCPUs (AMD EPYC, Intel Xeon).", "search for the step's paths with the learned potential PET-MAD and D3(BJ) (124 atoms): 11,696 s on 16 vCPUs (AMD EPYC).", "searches for saddles and their ends with a learned potential, and not DFT, 3 runs (124 atoms): 38 to 495 s each on one shared H100.", "single points of a molecule or a capped cluster in HSE06-D3(BJ), ωB97M-V, r²SCAN+rVV10, in a triple-zeta basis, in PySCF, 4 runs (3 to 24 atoms): 8 to 243 s each on 8 vCPUs (AMD EPYC, Intel Xeon).", "CCSD(T) of a molecule or a capped cluster in a triple-zeta basis, with MP2 in a quadruple-zeta one, in PySCF, 2 runs (23 to 24 atoms): 986 to 1,619 s each on 16 vCPUs (Intel Xeon).", "CCSD(T) of a molecule or a capped cluster in a triple-zeta basis, with MP2 in a quadruple-zeta one, in PySCF, 2 runs (3 to 4 atoms): 6 to 10 s each on 8 vCPUs (AMD EPYC, Intel Xeon).", "single points of a molecule or a capped cluster in HSE06-D3(BJ), ωB97M-V, r²SCAN+rVV10, in a triple-zeta basis, in PySCF, 5 runs (27 atoms): 178 to 213 s each on 16 vCPUs (AMD EPYC, Intel Xeon).", "CCSD(T) of a molecule or a capped cluster in a triple-zeta basis, with MP2 in a quadruple-zeta one, in PySCF, in which at least one calculation stopped for want of memory, 5 runs (27 atoms): 69 to 102 s each on 16 vCPUs (AMD EPYC, Intel Xeon).", "CCSD(T) of a molecule or a capped cluster in a triple-zeta basis, with MP2 in a quadruple-zeta one, in PySCF, 5 runs (27 atoms): 1,264 to 1,982 s each on 32 vCPUs (AMD EPYC, Intel Xeon)."]}